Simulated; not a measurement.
{"formula": "Ba2Ag3Zn2", "space_group": "C2/m", "property": "plasma frequency and Fermi velocity", "method": {"name": "r²SCAN", "program": "The DFT code and BoltzTraP2 26.3.1", "known_error": "In our tests on 28 metals, its plasma frequencies missed the measured ones by 13% in the median and were mostly too high, most of all in the magnets Fe and FeSn, at 1.7 and 2.6 times the measured."}, "notes": ["BoltzTraP2 interpolated the bands from 6697 irreducible k-points. The sums over the Fermi surface are at 300 K, without spin–orbit coupling. The plasma frequency is Drude's, unscreened. All electrons are taken to have one mean free path λ, which isn't calculated. Correlations that make electrons heavier are left out."], "structure": {"cell": {"a": 11.001, "b": 4.9, "c": 7.157, "beta": 104.46}, "sites": [["Ba", "4i", 0.3651, 0, 0.2114], ["Ag", "2a", 0, 0, 0], ["Ag", "4i", 0.0997, 0, 0.3989], ["Zn", "4i", 0.3188, 0, 0.6733]], "relaxed_in": "r²SCAN", "starting_structure": "a calculated one from the Alexandria database"}, "values": {"plasma_frequency_eV": 3.34, "rms_fermi_velocity_1e5_m_per_s": 4.14, "resistivity_times_mean_free_path_1e-16_ohm_m2": 20.4, "lowest_plasma_frequency_eV": 2.98, "highest_plasma_frequency_eV": 3.73, "resistivity_times_mean_free_path_along_best_axis_1e-16_ohm_m2": 17.2, "resistivity_times_mean_free_path_along_worst_axis_1e-16_ohm_m2": 23.8}, "ground_state": {"method": "r²SCAN", "program": "dft", "energy_above_hull_meV_per_atom": 112, "magnetic_order": "none"}, "notes_on_the_results": {"notes": ["The plasma frequency is 3.73 eV at 24° from the normal to the ab plane, 3.26 along b and 2.98 at 4° from [10−1], with a root mean square of 3.34. On their own k-mesh, these sums have 0.67 states per eV and atom at the Fermi level.", "The resistivity times λ is 17.2 × 10⁻¹⁶ Ω m² at 22° from the normal to the ab plane, 21.1 along b and 23.8 at 7° from [10−1], with a harmonic mean of 20.4."]}, "run_times": {"this_property": ["r²SCAN single point with band energies, 14 runs (7 atoms, 240 k-points): from 10 s (bands at 320 k-points) to 47 s (bands at 1,339 k-points) on 16 vCPUs, summing to 6.7 min.", "BoltzTraP2, band interpolation and Boltzmann transport, 4 runs (7 atoms): from 3 s (5 bands, 128 irreducible k-points) to 23 s (4 bands, 2,341 irreducible k-points) on 4 vCPUs (AMD EPYC), summing to 34 s.", "BoltzTraP2, band interpolation and Boltzmann transport (7 atoms, 5 bands, 6,697 irreducible k-points): 1.9 min on 32 vCPUs (AMD EPYC).", "Together these used 2.9 vCPU-hours."]}}